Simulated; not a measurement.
{"formula": "TmAgGe", "space_group": "P-62m", "property": "optical response and colour of a metal", "method": {"name": "r²SCAN", "program": "our DFT code", "known_error": "In our tests on 21 metals, its reflectance near 633 nm missed the measured one by 4 percentage points in the median, but by 19 to 28 in copper, TiN and AuAl₂, and in an earlier test by 38 in VN."}, "notes": ["The spectrum is that of independent particles, without local fields or spin–orbit coupling. The free electrons' damping isn't calculated, but taken as 0.1 eV. The transitions between bands are smeared by 0.1 eV, and their lifetimes, which would smooth peaks and dips, are left out.", "A reflectance is a flat surface's at normal incidence, and the colour is that of its mirror reflection in daylight. They and ε are means over polarisations. The film is free-standing and has that mean ε, and the sunlight is AM1.5G. The sphere is far smaller than the wavelength, and a value for a range is a mean over photon energy. The dip is the lowest clear local minimum from 390 to 750 nm, and its place is only rough.", "r²SCAN puts the filled d bands of Ag too high, so any transitions from them begin too low, in a true metal by some tenths of an eV. The 4f electrons of Tm are held in the core, so every transition from or to them is missing.", "The remaining notes are on the crystal's structure and ground state.", "Tm is calculated as trivalent, with its 4f electrons held in the core, so their moment and levels are left out. Its PAW file is pslibrary's, regenerated with an added f projector that was set by agreement with VASP."], "caution": "Some of these results are doubtful; see the notes after them.", "values": {"unscreened_plasma_energy_of_free_electrons_eV": null, "polarisation_of_plasmon_and_onset": "none, as they are those of the mean ε", "lowest_plasmon_eV": null, "interband_onset_eV": null, "reflectance_percent": {"450 nm": 46, "550 nm": 46, "633 nm": 48, "650 nm": 49}, "permittivity_at_633_nm": {"ε1": 7.8, "ε2": 19}, "dip_in_reflectance": {"wavelength_nm": 450, "reflectance_percent": 46}, "interband_ε2": {"0.5 eV": 15, "0.75 eV": 11, "1 eV": 18, "1.25 eV": 24, "1.5 eV": 23, "2 eV": 18, "3 eV": 21, "5 eV": 7.4}, "colour_CIELAB": {"L*": 74, "a*": 0, "b*": 0, "C*": 0}, "sunlight_absorbed_by_an_opaque_piece_percent": 50, "daylight_through_a_10_nm_film_percent": 24, "width_of_hyperbolic_range_eV": 0.0, "absorption_of_a_small_sphere_in_water_um2_per_um3": {"400 to 700 nm": 11, "700 to 1350 nm": 3.6}, "mean_interband_ε2_from_800_to_2500_nm": 18}, "structure": {"cell": {"a": 7.056, "c": 4.148}, "sites": [["Tm", "3f", 0.4157, 0, 0], ["Ag", "3g", 0.7477, 0, 0.5], ["Ge", "1a", 0, 0, 0], ["Ge", "2d", "1/3", "2/3", 0.5]], "relaxed_in": "r²SCAN", "starting_structure": "a calculated one from the Materials Project"}, "ground_state": {"method": "r²SCAN", "program": "our DFT code", "energy_above_hull_meV_per_atom": 0, "magnetic_order_without_4f_moments": "none"}, "notes_on_the_results": {"notes": ["In this method it is a semimetal, whose few free carriers depend on how the Fermi level is smeared. Their plasma energy comes out about 1.4 eV (0.9 across c and 2.0 along c), which is too rough to count as a value, and the plasmon gets none either.", "Up to 8 eV, the mean ε₂ of the transitions between bands has local peaks of 24 at 1.4 eV and 22 at 3.0 eV. It is already over 1 at 0.3 eV, the lowest energy that is looked at, so no onset is given.", "At 633 nm, depending on the polarisation, it reflects 50% across c and 45% along c, a contrast of 5 points.", "The absorption of a small sphere of it in water has no strong, clear peak between 0.5 and 5 eV, but rises to 72 μm² per μm³ by 5 eV. The sphere's plasmon needs ε₁ near −3.5 and a small ε₂.", "From 3.11 eV to 3.83 eV, ε₁ is negative for one polarisation and positive for another, and that is the widest of several such stretches. But to count as hyperbolic it has to be larger in size than ε₂ in both, and no such range is 0.05 eV wide. Within that stretch it comes nearest at 3.48 eV, where ε is −5.0 + 14i across c and 2.3 + 13i along c.", "The remaining notes are on the crystal's structure and ground state.", "Learned potentials relaxed some other structures of this formula and put them higher, and DFT didn't calculate them, so one may still be lower."]}, "run_times": {"this_property": ["Our DFT code, r²SCAN single point with independent-particle optics (9 atoms, 396 k-points, 67 empty bands): 37 min on 4 vCPUs (AMD EPYC)."]}}